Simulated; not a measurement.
{"formula": "ZnCoF4", "space_group": "C2/c", "property": "orbital make-up of the electronic states", "method": {"name": "r²SCAN+U (U = 2.3 eV on Co), with Löwdin's projections of the states", "program": "our DFT code", "known_error": "In our tests on eleven compounds of Cr to Ni, VASP's U, which acts on other orbitals than our DFT code's, gave the d states 1 to 9 points more of the valence edge, in one made the lowest empty state another band's, and moved the d states' centre up by up to 0.4 eV and the anion's p down by up to 0.6 in the five where those were compared, while another choice of orbitals often changes a share by 10 to 60% of itself."}, "notes": ["Our DFT code projects the states on free atoms' orbitals, made orthogonal by Löwdin's method, and our own script averages over energy, so counts and shares are approximate.", "A shell's centre is the mean energy of the middle 80% of its filled states, over all its element's atoms, and its marks are the means around their 10% and 90% points. Its count includes its share of the bonds, so a formally empty shell has one too.", "What a shell has below the lowest energy that is counted, as in the 2s bands of N, O and F, is left out, so its count can be short.", "In our tests against measurement (in arXiv:1505.05245 and arXiv:2007.11150), r²SCAN put the d states of Zn and Cd 1.6 to 3.2 eV too high.", "Energies are from the valence-band top, and states are counted down to −12 eV, or −17 for Zn 3d. A shell may have gaps between its marks, so its centre is a mean and needn't be a level. Weight in a distant band can pull a mark far out, and the centre too.", "The U lowers the filled states of the shell that it acts on and raises the empty ones, so these figures depend on its size.", "The shares of the highest filled and the lowest empty state are means over any states that are degenerate with them. Those within 0.3 eV can differ, since a flatter band nearby can outweigh that state.", "The remaining notes are on the crystal's structure and ground state.", "In our tests on five chlorides and bromides, the gap in r²SCAN with a U was up to 1.5 eV too narrow. We have tested no fluoride, whose gap may be several eV too narrow.", "r²SCAN+U can choose the wrong magnetic order, or give one to a crystal that really has none."], "caution": "Some of these results are doubtful; see the notes after them.", "values": {"filled_shells": {"Zn 3d": {"electrons_per_atom": 10.0, "centre_eV": -3.72, "lower_mark_eV": -5.4, "upper_mark_eV": -1.8}, "Co 3d": {"electrons_per_atom": 7.1, "centre_eV": -2.01, "lower_mark_eV": -5.0, "upper_mark_eV": -0.1}, "F 2p": {"electrons_per_atom": 5.8, "centre_eV": -3.54, "lower_mark_eV": -5.7, "upper_mark_eV": -1.4}}, "shares_within_0.3_eV_of_the_valence_band_top_percent": {"Co 3d": 85, "F 2p": 13, "Zn 3d": 1}, "shares_within_0.3_eV_of_the_conduction_band_bottom_percent": {"Co 3d": 21, "F 2p": 3, "the rest": 75}, "shares_of_the_highest_filled_state_percent": {"Co 3d": 78, "F 2p": 19, "Zn 3d": 3}, "shares_of_the_lowest_empty_state_percent": {"Co 3d": 9, "F 2p": 1, "the rest": 89}}, "structure": {"cell": {"a": 10.962, "b": 5.178, "c": 5.006, "beta": 112.91}, "sites": [["Zn", "4e", 0, 0.2149, 0.25], ["Co", "4c", 0.25, 0.25, 0], ["F", "8f", 0.1134, 0.0735, 0.6562], ["F", "8f", 0.1383, 0.4285, 0.2032]], "relaxed_in": "r²SCAN+U (U = 2.3 eV on Co)", "starting_structure": "a calculated one from the Alexandria database"}, "ground_state": {"method": "r²SCAN+U", "program": "our DFT code", "energy_above_hull_meV_per_atom": 68, "magnetic_order": "antiferromagnetic"}, "notes_on_the_results": {"notes": ["The rest of the states lies in shells that aren't named, such as most elements' outer s, or in no orbital, as between the atoms. At the conduction-band bottom it is so large that the named shells are a poor description. Most metals' empty p shells aren't projected on, so their neighbours' counts and shares take in part of that weight.", "The remaining notes are on the crystal's structure and ground state.", "The crystal's relaxation moved far from the starting structure.", "Another structure of this formula, one from Alexandria in space group P2_1/c, lies 68 meV per atom below the crystal.", "The electrons with a U may settle in several states, and this is the lowest that a search found in this cell."]}, "run_times": {"this_property": ["Our DFT code, r²SCAN+U single point with density of states (24 atoms, 75 k-points, 726-point k-mesh for the density of states, spin-polarised): 2.1 min on 16 vCPUs (Intel Xeon)."]}}